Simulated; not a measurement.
{"formula": "Cu3N", "space_group": "Pm-3m", "property": "point defect", "of": {"defect": "Cd on Cu's site"}, "method": {"name": "r²SCAN supercell at one k-point, searched from several starting structures in PBEsol, relaxed in VASP, given its energies by single points in our DFT code, corrected for its size, and set against HSE06's band edges", "program": "VASP 6.6.1 for the supercells' structures, with our DFT code for their energies, our DFT code for the band edges and the permittivity, and pydefect 0.10.1 for the correction", "known_error": "Twenty donors' levels were 0.15 eV from measured ones on average, but the seven deeper than 0.1 eV were 0.4 off and the worst 1.4; formation energies were 0.5 eV off for Schottky and Frenkel pairs, nearly all in halides, and a like calculation of neutral oxygen vacancies was 0.8 eV off. All those tests but the oxygen vacancies' had VASP's energies for the supercells, and not our DFT code's. The cells weren't relaxed again in our DFT code, which would usually change the energies only slightly."}, "notes": ["Charges from +1 to −1 were calculated, in a supercell of 64 atoms whose images lie 10.7 Å apart. There, at one mean-value k-point, away from Γ, VASP relaxed nine defect structures with PBEsol, and then, with r²SCAN, the best at each charge that the defect held. A relaxation stops, often at its first step in the second functional, once it is predicted to gain under 4 meV more in the first or 8 meV in the second, and that gain is counted. One that runs out of steps may have up to 50 meV left. The size correction (after Kumagai and Oba) uses a static permittivity of 12.9.", "Aligned by the mean electrostatic potential, HSE06's valence-band top lies 0.70 eV below r²SCAN's, and its conduction-band bottom 0.09 eV below r²SCAN's, whose gap is 0.25 eV with the supercell's settings. Unless it is said below, a deep level stays put while those edges move, so its depth changes by that edge's shift."], "caution": "Some of these results are doubtful; see the notes after them.", "structure": {"cell": {"a": 3.788}, "sites": [["Cu", "3c", 0, 0.5, 0.5], ["N", "1b", 0.5, 0.5, 0.5]], "relaxed_in": "r²SCAN", "starting_structure": "a measured one from the Crystallography Open Database"}, "values": {"host_band_gap_eV": 0.87, "stable_charges": [1, -1], "further_charges_may_be_stable": true, "transition_levels": [{"charges": "+1/-1", "above_valence_band_eV": 0.83, "below_conduction_band_eV": 0.03}], "formation_energy_with_fermi_level_at_valence_band_top_eV": {"+1": 0.31, "-1": 1.98}, "formation_energy_with_fermi_level_in_mid_gap_eV": 0.75, "growth_for_these_energies": {"chemical_potentials_from_elements_at_0_K_eV": {"Cd": -0.03, "Cu": 0.0}, "in_equilibrium_with": ["the phases into which the crystal would decompose, in its place", "elemental Cu", "solid CuCd (structure by analogy)"]}}, "ground_state": {"method": "r²SCAN", "program": "our DFT code", "energy_above_hull_meV_per_atom": 242, "magnetic_order": "none"}, "notes_on_the_results": {"notes": ["The formation energies and levels are from single points in our DFT code with r²SCAN, at the same k-point, on the structures that VASP relaxed: the perfect cell's and the defect's at charges of +1, 0 and −1. The elements' energies are our DFT code's too, as the chemical potentials are. The structures, the spins and the orbitals that decide which states count are VASP's. So are r²SCAN's own gap and band edges above.", "The level (+1/−1) takes more than one electron at once, but there the charge 0 lies 0.02 eV higher by a hydrogen-like estimate, so near that a negative U isn't shown.", "At a charge of +1, it has 2 N at 2.11 Å, where Cu had 2 N at 1.89 Å. At a charge of −1, it has 11 Cu at 2.66 to 2.85 Å and 2 N at 3.19 Å, where Cu had 2 N at 1.89 Å and 4 Cu at 2.68 Å, and lies 2.5 Å off the site.", "By these energies the crystal can't form from N₂ at 1000 K and 1 bar (−1.03 eV for N), so, of the growths that its competing phases allow, the one that needs the least of that gas is taken, whether or not it is the best. These energies put the crystal 238 meV per atom above its competing phases of other formulas, so it is taken as level with them, which narrows the chemical potentials' range or fixes them.", "No growth is in equilibrium with so unstable a crystal. Its own atoms' chemical potentials are on average 0.24 eV higher than those that are used, and one element's may be several times that, which would shift the formation energies, but not the levels.", "The level (+1/−1) lies so near the conduction-band bottom that the charge −1 may not be stable. At a charge of −1 it has moved so far that it is really an interstitial beside a vacancy. Only the nearest neighbours are listed, so longer bonds may be left out.", "The remaining notes are on the crystal's structure and ground state.", "Learned potentials relaxed some other structures of this formula and put them higher, and DFT didn't calculate them, so one may still be lower.", "In r²SCAN, a gap as narrow as this crystal's is often half the real one, or less."]}, "run_times": {"this_property": ["Our DFT code, r²SCAN single point, 5 runs: from 4 s (4 atoms, 256 k-points) to 58 s (64 atoms, 1 k-point, spin-polarised) on 4 vCPUs, summing to 2.1 min.", "Our DFT code, HSE06 single point with band energies (4 atoms, 256 k-points, bands at 1 k-point): 12 s on 16 vCPUs (AMD EPYC).", "Our DFT code, HSE06 single point (4 atoms, 256 k-points): 6 s on 16 vCPUs (AMD EPYC).", "Our DFT code, r²SCAN single point with band energies (4 atoms, 500 k-points, bands at 4 k-points): 5 s on 4 vCPUs (AMD EPYC).", "Our DFT code, r²SCAN DFPT Γ-point phonons, permittivity and Born charges with their ground state (4 atoms, 500 k-points, 5,324-point k-mesh for the density and further k-points of its own for the field's response): 89 s on 4 vCPUs (Intel Xeon).", "pydefect, finite-size charge corrections, 9 runs: 2 to 4 s each on 4 vCPUs (AMD EPYC), summing to 26 s.", "Its runs, timed or not, include those on the perfect crystal, and any on an element, but not those behind its hull of competing phases."]}}